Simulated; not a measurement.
{"series": "A free film of a compound in the phase polar orthorhombic (Pca2₁) with (011) faces, 8 layers of cations thick, in a 1×2 cell, at its crystal's own lattice, with 1 × (F⁻ added on the polarisation's positive face and O replaced by F on its negative one) in the cell", "what_changes": "the compound", "about": "These values are gathered from the members' own records, and the series may have further members that aren't given here. A pair of members is compared in the methods that have both. The methods disagree on it if two put it in opposite orders, each by more than any stated margin, and it's otherwise too close to tell if one is within that margin. Signs are counted likewise. A percentage is null where the mean size is within the margin. Agreement between methods doesn't show that they're right.", "quantities": [{"quantity": "the film's energy over the compound's usual crystal, against free HF and H2O at 0 K, in meV per cation", "methods_and_checks": ["Single points, in VASP unless another code is named, on r²SCAN+rVV10 structures that the learned potential PET-MAD searched, at 0 K with static nuclei. One-shot HSE06 is HSE06's energy and levels on r²SCAN+rVV10's orbitals, without self-consistency. It hasn't been checked against measurements. A search with twice the effort, from another seed, found a lower form, by over 0.02 J/m², in 3 of 34 films with an ending or moved ions that keep their phase. The largest gain was 0.09 J/m², or 8% of their mean surface energy. The records give the forms so found, but a film with no such start may have missed as much."], "members": [{"member": "HfO2", "note": "Its faces have over 11 μC/cm² of uncancelled charge. The bare film that its change counts from is only metastable, 0.36 J/m² over one that has left the phase, in r²SCAN+rVV10.", "r²SCAN+rVV10": 522.9, "r²SCAN": 461.1, "PBEsol": 430.7, "LDA": 483.8, "one-shot HSE06": 426.9}, {"member": "ZrO2", "note": "A film that we count as having left this phase is 0.00 J/m² lower in r²SCAN+rVV10. Its faces have over 11 μC/cm² of uncancelled charge. The bare film that its change counts from is only metastable, 0.37 J/m² over one that has left the phase, in r²SCAN+rVV10.", "r²SCAN+rVV10": 464.0, "r²SCAN": 405.8, "PBEsol": 385.0, "LDA": 438.4, "one-shot HSE06": 385.0}, {"member": "Hf0.5Zr0.5O2", "note": "Its faces have over 11 μC/cm² of uncancelled charge. The bare film that its change counts from is only metastable, 0.35 J/m² over one that has left the phase, in r²SCAN+rVV10.", "r²SCAN+rVV10": 491.3, "r²SCAN": 431.5, "PBEsol": 405.8, "LDA": 458.4, "one-shot HSE06": 404.0}], "agreement": {"margin": 3.0, "all methods": {"on_each_member's_sign": {"agree": 3, "disagree": 0}, "on_each_pair's_order": {"agree": 3, "disagree": 0}}, "r²SCAN against r²SCAN+rVV10": {"on_each_member's_sign": {"agree": 3, "disagree": 0}, "on_each_pair's_order": {"agree": 3, "disagree": 0}, "mean_difference": -59.9, "mean_absolute_difference_as_percent_of_the_mean_size": 12.2, "mean_absolute_difference_in_changes_between_members_as_percent_of_their_mean_size": 6.1}, "PBEsol against r²SCAN+rVV10": {"on_each_member's_sign": {"agree": 3, "disagree": 0}, "on_each_pair's_order": {"agree": 3, "disagree": 0}, "mean_difference": -85.6, "mean_absolute_difference_as_percent_of_the_mean_size": 17.4, "mean_absolute_difference_in_changes_between_members_as_percent_of_their_mean_size": 22.4}, "LDA against r²SCAN+rVV10": {"on_each_member's_sign": {"agree": 3, "disagree": 0}, "on_each_pair's_order": {"agree": 3, "disagree": 0}, "mean_difference": -32.5, "mean_absolute_difference_as_percent_of_the_mean_size": 6.6, "mean_absolute_difference_in_changes_between_members_as_percent_of_their_mean_size": 22.9}, "one-shot HSE06 against r²SCAN+rVV10": {"on_each_member's_sign": {"agree": 3, "disagree": 0}, "on_each_pair's_order": {"agree": 3, "disagree": 0}, "mean_difference": -87.4, "mean_absolute_difference_as_percent_of_the_mean_size": 17.7, "mean_absolute_difference_in_changes_between_members_as_percent_of_their_mean_size": 28.9}}}, {"quantity": "the film's gap, in eV", "methods_and_checks": ["Single points, in VASP unless another code is named, on r²SCAN+rVV10 structures that the learned potential PET-MAD searched, at 0 K with static nuclei. One-shot HSE06 is HSE06's energy and levels on r²SCAN+rVV10's orbitals, without self-consistency. The crystals' ionisation energies in HSE06, one-shot or self-consistent, against 9 from photoemission on oxides and GaN: 7% off on average (our mark is 10%), and 3 are too large in size; the changes between them are 71% off (mark 50%), and 24 of 27 go the right way. This missed our marks. A search with twice the effort, from another seed, found a lower form, by over 0.02 J/m², in 3 of 34 films with an ending or moved ions that keep their phase. The largest gain was 0.09 J/m², or 8% of their mean surface energy. The records give the forms so found, but a film with no such start may have missed as much. One-shot gaps are wider than self-consistent ones by 10% in TiO2, 32% in CeO2, and within 5% of them in our other compounds that had both."], "members": [{"member": "HfO2", "note": "Its faces have over 11 μC/cm² of uncancelled charge. The bare film that its change counts from is only metastable, 0.36 J/m² over one that has left the phase, in r²SCAN+rVV10.", "r²SCAN+rVV10": 3.96, "one-shot HSE06": 5.16}, {"member": "ZrO2", "note": "A film that we count as having left this phase is 0.00 J/m² lower in r²SCAN+rVV10. Its faces have over 11 μC/cm² of uncancelled charge. The bare film that its change counts from is only metastable, 0.37 J/m² over one that has left the phase, in r²SCAN+rVV10.", "r²SCAN+rVV10": 3.98, "one-shot HSE06": 5.19}, {"member": "Hf0.5Zr0.5O2", "note": "Its faces have over 11 μC/cm² of uncancelled charge. The bare film that its change counts from is only metastable, 0.35 J/m² over one that has left the phase, in r²SCAN+rVV10.", "r²SCAN+rVV10": 3.85, "one-shot HSE06": 5.05}], "agreement": {"margin": 0.05, "one-shot HSE06 against r²SCAN+rVV10": {"on_each_member's_sign": {"agree": 3, "disagree": 0}, "on_each_pair's_order": {"agree": 2, "disagree": 0, "too_close_to_tell": 1}, "mean_difference": 1.2, "mean_absolute_difference_as_percent_of_the_mean_size": 30.6, "mean_absolute_difference_in_changes_between_members_as_percent_of_their_mean_size": 7.7}}}, {"quantity": "the energy of the change from the bare film, against free HF and H2O at 0 K, in eV for each pair of charges", "methods_and_checks": ["Single points, in VASP unless another code is named, on r²SCAN+rVV10 structures that the learned potential PET-MAD searched, at 0 K with static nuclei. One-shot HSE06 is HSE06's energy and levels on r²SCAN+rVV10's orbitals, without self-consistency. It hasn't been checked against measurements. A search with twice the effort, from another seed, found a lower form, by over 0.02 J/m², in 3 of 34 films with an ending or moved ions that keep their phase. The largest gain was 0.09 J/m², or 8% of their mean surface energy. The records give the forms so found, but a film with no such start may have missed as much."], "members": [{"member": "HfO2", "note": "Its faces have over 11 μC/cm² of uncancelled charge. The bare film that its change counts from is only metastable, 0.36 J/m² over one that has left the phase, in r²SCAN+rVV10.", "r²SCAN+rVV10": -4.69, "r²SCAN": -4.725, "PBEsol": -4.391, "LDA": -4.427, "one-shot HSE06": -4.687}, {"member": "ZrO2", "note": "A film that we count as having left this phase is 0.00 J/m² lower in r²SCAN+rVV10. Its faces have over 11 μC/cm² of uncancelled charge. The bare film that its change counts from is only metastable, 0.37 J/m² over one that has left the phase, in r²SCAN+rVV10.", "r²SCAN+rVV10": -4.562, "r²SCAN": -4.579, "PBEsol": -4.214, "LDA": -4.275, "one-shot HSE06": -4.48}, {"member": "Hf0.5Zr0.5O2", "note": "Its faces have over 11 μC/cm² of uncancelled charge. The bare film that its change counts from is only metastable, 0.35 J/m² over one that has left the phase, in r²SCAN+rVV10.", "r²SCAN+rVV10": -4.558, "r²SCAN": -4.571, "PBEsol": -4.24, "LDA": -4.292, "one-shot HSE06": -4.494}], "agreement": {"margin": 0.03, "all methods": {"on_each_member's_sign": {"agree": 3, "disagree": 0}, "on_each_pair's_order": {"agree": 2, "disagree": 0, "too_close_to_tell": 1}}, "r²SCAN against r²SCAN+rVV10": {"on_each_member's_sign": {"agree": 3, "disagree": 0}, "on_each_pair's_order": {"agree": 2, "disagree": 0, "too_close_to_tell": 1}, "mean_difference": -0.0217, "mean_absolute_difference_as_percent_of_the_mean_size": 0.5, "mean_absolute_difference_in_changes_between_members_as_percent_of_their_mean_size": 16.7}, "PBEsol against r²SCAN+rVV10": {"on_each_member's_sign": {"agree": 3, "disagree": 0}, "on_each_pair's_order": {"agree": 2, "disagree": 0, "too_close_to_tell": 1}, "mean_difference": 0.322, "mean_absolute_difference_as_percent_of_the_mean_size": 7.0, "mean_absolute_difference_in_changes_between_members_as_percent_of_their_mean_size": 37.1}, "LDA against r²SCAN+rVV10": {"on_each_member's_sign": {"agree": 3, "disagree": 0}, "on_each_pair's_order": {"agree": 2, "disagree": 0, "too_close_to_tell": 1}, "mean_difference": 0.272, "mean_absolute_difference_as_percent_of_the_mean_size": 5.9, "mean_absolute_difference_in_changes_between_members_as_percent_of_their_mean_size": 18.2}, "one-shot HSE06 against r²SCAN+rVV10": {"on_each_member's_sign": {"agree": 3, "disagree": 0}, "on_each_pair's_order": {"agree": 2, "disagree": 0, "too_close_to_tell": 1}, "mean_difference": 0.0497, "mean_absolute_difference_as_percent_of_the_mean_size": 1.1, "mean_absolute_difference_in_changes_between_members_as_percent_of_their_mean_size": 59.8}}}, {"quantity": "the vacuum's level beside the polarisation's negative face, over that beside its positive one, in eV", "methods_and_checks": ["Single points, in VASP unless another code is named, on r²SCAN+rVV10 structures that the learned potential PET-MAD searched, at 0 K with static nuclei. One-shot HSE06 is HSE06's energy and levels on r²SCAN+rVV10's orbitals, without self-consistency. It hasn't been checked against measurements. A search with twice the effort, from another seed, found a lower form, by over 0.02 J/m², in 3 of 34 films with an ending or moved ions that keep their phase. The largest gain was 0.09 J/m², or 8% of their mean surface energy. The records give the forms so found, but a film with no such start may have missed as much."], "members": [{"member": "HfO2", "note": "Its faces have over 11 μC/cm² of uncancelled charge. The bare film that its change counts from is only metastable, 0.36 J/m² over one that has left the phase, in r²SCAN+rVV10.", "r²SCAN+rVV10": 0.39, "r²SCAN": 0.39, "PBEsol": 0.36, "LDA": 0.37}, {"member": "ZrO2", "note": "A film that we count as having left this phase is 0.00 J/m² lower in r²SCAN+rVV10. Its faces have over 11 μC/cm² of uncancelled charge. The bare film that its change counts from is only metastable, 0.37 J/m² over one that has left the phase, in r²SCAN+rVV10.", "r²SCAN+rVV10": 0.1, "r²SCAN": 0.1, "PBEsol": 0.09, "LDA": 0.09}, {"member": "Hf0.5Zr0.5O2", "note": "Its faces have over 11 μC/cm² of uncancelled charge. The bare film that its change counts from is only metastable, 0.35 J/m² over one that has left the phase, in r²SCAN+rVV10.", "r²SCAN+rVV10": 0.22, "r²SCAN": 0.22, "PBEsol": 0.2, "LDA": 0.2}], "agreement": {"margin": 0.05, "all methods": {"on_each_member's_sign": {"agree": 3, "disagree": 0}, "on_each_pair's_order": {"agree": 3, "disagree": 0}}, "r²SCAN against r²SCAN+rVV10": {"on_each_member's_sign": {"agree": 3, "disagree": 0}, "on_each_pair's_order": {"agree": 3, "disagree": 0}, "mean_difference": 0.0, "mean_absolute_difference_as_percent_of_the_mean_size": 0.0, "mean_absolute_difference_in_changes_between_members_as_percent_of_their_mean_size": 0.0}, "PBEsol against r²SCAN+rVV10": {"on_each_member's_sign": {"agree": 3, "disagree": 0}, "on_each_pair's_order": {"agree": 3, "disagree": 0}, "mean_difference": -0.02, "mean_absolute_difference_as_percent_of_the_mean_size": 8.5, "mean_absolute_difference_in_changes_between_members_as_percent_of_their_mean_size": 6.9}, "LDA against r²SCAN+rVV10": {"on_each_member's_sign": {"agree": 3, "disagree": 0}, "on_each_pair's_order": {"agree": 3, "disagree": 0}, "mean_difference": -0.0167, "mean_absolute_difference_as_percent_of_the_mean_size": 7.0, "mean_absolute_difference_in_changes_between_members_as_percent_of_their_mean_size": 3.4}}}, {"quantity": "the polar shift in the film's middle, as a percentage of the crystal's", "methods_and_checks": ["Single points, in VASP unless another code is named, on r²SCAN+rVV10 structures that the learned potential PET-MAD searched, at 0 K with static nuclei. One-shot HSE06 is HSE06's energy and levels on r²SCAN+rVV10's orbitals, without self-consistency. It hasn't been checked against measurements. A search with twice the effort, from another seed, found a lower form, by over 0.02 J/m², in 3 of 34 films with an ending or moved ions that keep their phase. The largest gain was 0.09 J/m², or 8% of their mean surface energy. The records give the forms so found, but a film with no such start may have missed as much."], "members": [{"member": "HfO2", "note": "Its faces have over 11 μC/cm² of uncancelled charge. The bare film that its change counts from is only metastable, 0.36 J/m² over one that has left the phase, in r²SCAN+rVV10.", "r²SCAN+rVV10": 66.0}, {"member": "ZrO2", "note": "A film that we count as having left this phase is 0.00 J/m² lower in r²SCAN+rVV10. Its faces have over 11 μC/cm² of uncancelled charge. The bare film that its change counts from is only metastable, 0.37 J/m² over one that has left the phase, in r²SCAN+rVV10.", "r²SCAN+rVV10": 57.0}, {"member": "Hf0.5Zr0.5O2", "note": "Its faces have over 11 μC/cm² of uncancelled charge. The bare film that its change counts from is only metastable, 0.35 J/m² over one that has left the phase, in r²SCAN+rVV10.", "r²SCAN+rVV10": 61.0}]}]}